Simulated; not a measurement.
{"formula": "Sc5SbTe5", "space_group": "C2/m", "property": "orbital make-up of the electronic states", "method": {"name": "r²SCAN+rVV10, with Löwdin's projections of the states", "program": "our DFT code", "known_error": "In our tests on 61 crystals, our DFT code and VASP agreed within 0.05 eV on a centre and 1 point on a share nine times in ten, but another choice of orbitals often changes a share by 10 to 60% of itself, and typically moves a centre by 0.1 eV, or by 0.3 for an early metal's d and 0.7 for a metal's p."}, "notes": ["Our DFT code projects the states on free atoms' orbitals, made orthogonal by Löwdin's method, and our own script averages over energy, so counts and shares are approximate.", "A shell's centre is the mean energy of the middle 80% of its filled states, over all its element's atoms, and its marks are the means around their 10% and 90% points. Its count includes its share of the bonds, so a formally empty shell has one too.", "Energies are from the Fermi level, and states are counted down to −17 eV. A shell may have gaps between its marks, so its centre is a mean and needn't be a level. Weight in a distant band can pull a mark far out, and the centre too.", "Densities of states are of both spins, and are converged to about 5%, except beside narrow peaks and in dips. Those at the Fermi level are averaged over about 0.1 eV, so beside a steep edge they take in its tail.", "The rest of the states lies in shells that aren't named, such as most elements' outer s, or in no orbital, as between the atoms. Most metals' empty p shells aren't projected on, so their neighbours' counts and shares take in part of that weight.", "The d shell of Sc is wide enough to take in part of the neighbours' states, so its weight in the filled states and at the Fermi level can be too high.", "These states are calculated without spin–orbit coupling, which would split Sb 5p and Te 5p."], "structure": {"cell": {"a": 13.011, "b": 5.853, "c": 8.223, "beta": 108.33}, "sites": [["Sc", "2a", 0, 0, 0], ["Sc", "4i", 0.3366, 0, 0.1689], ["Sc", "4i", 0.3376, 0, 0.6685], ["Sb", "2b", 0, 0.5, 0], ["Te", "2d", 0, 0.5, 0.5], ["Te", "4i", 0.1654, 0, 0.3364], ["Te", "4i", 0.1667, 0, 0.8306]], "relaxed_in": "r²SCAN+rVV10", "starting_structure": "a calculated one from the Alexandria database"}, "values": {"filled_shells": {"Sc 3d": {"electrons_per_atom": 1.9, "centre_eV": -3.01, "lower_mark_eV": null, "upper_mark_eV": -0.3}, "Sb 5s": {"electrons_per_atom": 1.6, "centre_eV": -10.12, "lower_mark_eV": -10.2, "upper_mark_eV": -9.0}, "Sb 5p": {"electrons_per_atom": 4.1, "centre_eV": -3.17, "lower_mark_eV": -5.2, "upper_mark_eV": -2.1}, "Te 5s": {"electrons_per_atom": 1.7, "centre_eV": -12.17, "lower_mark_eV": -12.7, "upper_mark_eV": -11.1}, "Te 5p": {"electrons_per_atom": 4.7, "centre_eV": -3.78, "lower_mark_eV": -5.3, "upper_mark_eV": -2.1}}, "states_at_the_fermi_level_per_eV_per_atom": 0.41, "mean_states_per_eV_per_atom_in_ranges_from_the_fermi_level": {"−1.5 to 0 eV": 0.14, "−0.3 to 0 eV": 0.32, "0 to 0.3 eV": 0.48, "0 to 1.5 eV": 1.39}, "shares_at_the_fermi_level_percent": {"Sc 3d": 86, "Te 5p": 6, "Sb 5p": 1, "the rest": 6}, "states_at_the_fermi_level_per_eV_per_atom_of_its_element": {"Sc 3d": 0.77, "Sb 5s": 0.003, "Sb 5p": 0.065, "Te 5s": 0.002, "Te 5p": 0.057}}, "ground_state": {"method": "r²SCAN+rVV10", "program": "our DFT code", "energy_above_hull_meV_per_atom": 25, "magnetic_order": "none"}, "notes_on_the_results": {"notes": ["Part of Sc 3d lies far down, among the s bands, which pull its lower mark down to −7.4 eV, so that isn't given as a value.", "Within 1.5 eV of the Fermi level the density of states, per eV and atom and averaged over about 0.1 eV, is highest (2.82) at the upper end of that range. Within 1.5 eV of the Fermi level it is lowest (0.019) at −1.00 eV."]}, "run_times": {"this_property": ["Our DFT code, r²SCAN+rVV10 single point with density of states (11 atoms, 245 k-points, 1,521-point k-mesh for the density of states): 70 s on 16 vCPUs (AMD EPYC)."]}}